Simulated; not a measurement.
{"formula": "Eu2Si2O7", "space_group": "P2_1/c", "property": "magnetic ordering temperature, exchange couplings and magnons", "method": {"name": "r²SCAN+U (U = 5.4 eV on Eu) linear response, with a classical Monte Carlo", "program": "The DFT code and UppASD 6.0.2", "known_error": "Our tests had too few crystals with such spins to give its error."}, "notes": ["The spins are turned slightly, with all the electrons free to relax, and the energy is mapped on E = −Σ J e·e over pairs of unit vectors, so a positive J favours parallel spins.", "The response is on a k-mesh of 36 points, with 452 empty bands and a smearing of 0.05 eV.", "The Curie–Weiss temperature is much rougher than an ordering temperature, and can have the wrong sign where couplings compete.", "With the same couplings, quantum spins S would have mean-field and Curie–Weiss temperatures (S + 1)/S times as large as these classical ones.", "The model leaves out the spins' dipolar energy, which matters where they order at a few kelvin.", "With a U the couplings and magnons may still be too strong. Classical spins order too low, which can hide that in the temperature.", "An element's sites are numbered as they come in the structure.", "The remaining notes are on the crystal's structure and ground state.", "The measured crystal that matches it was made under high pressure, and may be only metastable at normal pressure.", "A real form can lie above another if it is made at high pressure or temperature. DFT can also misrank two forms, as r²SCAN puts rutile above anatase, and hcp Co above bcc.", "r²SCAN puts Eu's filled 4f levels too high, which narrows the gap of a compound of divalent Eu or closes it, and its volume can be 5% too small. It also binds trivalent Eu too weakly, by about 0.6 eV for each Eu atom beyond its usual error, in our test against measurement.", "Beside the open 4f shell of trivalent Ce, Eu or Yb, the gap in r²SCAN usually opens at the 4f levels, and was 4 to 8 times too narrow in our tests on five oxides.", "r²SCAN can choose the wrong magnetic order, or give one to a crystal that really has none."], "caution": "Some of these results are doubtful; see the notes after them.", "values": {"curie_temperature_K": null}, "structure": {"cell": {"a": 6.585, "b": 6.697, "c": 12.731, "beta": 108.81}, "sites": [["Eu", "4e", 0.0294, 0.106, 0.3624], ["Eu", "4e", 0.3539, 0.175, 0.156], ["Si", "4e", 0.2066, 0.5776, 0.3922], ["Si", "4e", 0.3989, 0.6719, 0.0865], ["O", "4e", 0.0009, 0.7225, 0.3346], ["O", "4e", 0.1578, 0.1069, 0.961], ["O", "4e", 0.2247, 0.0109, 0.5511], ["O", "4e", 0.2956, 0.5095, 0.293], ["O", "4e", 0.3027, 0.6751, 0.6571], ["O", "4e", 0.3705, 0.0853, 0.3417], ["O", "4e", 0.405, 0.7156, 0.4725]], "relaxed_in": "r²SCAN", "starting_structure": "a measured one from the Crystallography Open Database"}, "ground_state": {"method": "r²SCAN", "program": "dft", "energy_above_hull_meV_per_atom": 17, "magnetic_order": "ferromagnetic"}, "notes_on_the_results": {"notes": ["None of the figures below is given as a value, since its Eu has the moment of the trivalent ion, whose real orbital moment cancels its spin, so that the real crystal may lack the model's spins on Eu.", "In this calculation it is an insulator. Its spins are Eu1 6.00 and Eu2 6.00 μB, with what they induce around them.", "The chief couplings in meV, each with the first atom's number of such neighbours: Eu1–Eu2 +0.09 (1 at 3.79 Å), −0.01 (1 at 3.91 Å), +0.04 (1 at 3.94 Å), +0.09 (1 at 4.40 Å), +0.07 (1 at 4.53 Å); Eu1–Eu1 0.00 (1 at 3.91 Å), +0.04 (2 at 4.34 Å); Eu2–Eu2 +0.13 (2 at 4.20 Å).", "All of one atom's couplings add up to: Eu1 +0.39, Eu2 +0.61 meV. The model fades them out between 7 and 14 Å, and each sum is of the faded ones, though the chief couplings are given whole.", "In the model this order is stable against every small turn, so no spiral, canting or other order lies lower.", "In a classical Monte Carlo (UppASD) it orders at 1.2 K, against 2.0 K in mean field. The Curie–Weiss temperature is +1.9 K for these classical spins.", "Magnons, by UppASD's linear spin-wave theory without anisotropy: their band is 0.30 meV wide, and the stiffness D of ħω = Dq² is 0.33 meV Å², the geometric mean of three principal values that run from 0.17 to 0.64. That is an exchange stiffness A of 0.01 pJ/m.", "In our tests this response put near neighbours' couplings up to about 4 meV too far in favour of the order that it started from. With couplings as weak as these, that can decide whether the order is stable, and raise its temperature and its magnons' energies and speeds.", "The remaining notes are on the crystal's structure and ground state.", "Another structure of this formula, one from the Materials Project in space group Pnma, lies 9 meV per atom below the crystal.", "Its Eu has a moment of about 6 μB, which marks it as trivalent, or nearly so. The real trivalent ion has no moment in its ground state, since its orbital moment, which is left out here, cancels its spin. r²SCAN also puts its one empty majority-spin 4f level at or just above the Fermi level, which closes any real gap or makes it far too narrow."]}, "run_times": {"this_property": ["r²SCAN+U single point (44 atoms, 36 k-points, spin-polarised, light settings): 32 s on 16 vCPUs (Intel Xeon).", "r²SCAN+U single point with exchange couplings (44 atoms, 36 k-points, spin-polarised): 25 min on 32 vCPUs (Intel Xeon).", "UppASD, classical Heisenberg Monte Carlo temperature scan with the model's ground state and spin waves (8 spins and 686 couplings per cell, supercells of some thousands of spins): 49 s on 16 vCPUs (AMD EPYC).", "Together these used 14 vCPU-hours."]}}